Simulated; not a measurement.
{"formula": "Cs4Ag3NpBr12", "space_group": "Im-3m", "property": "orbital make-up of the electronic states", "method": {"name": "r²SCAN+U (U = 1 eV on Np), with Löwdin's projections of the states", "program": "dft", "known_error": "We haven't tested it with a U on an f shell, and without a U another choice of orbitals often changes a share by 10 to 60% of itself, and typically moves a centre by 0.1 eV, or by 0.3 for an early metal's d and 0.7 for a metal's p."}, "notes": ["The DFT code projects the states on free atoms' orbitals, made orthogonal by Löwdin's method, and our own script averages over energy, so counts and shares are approximate.", "A shell's centre is the mean energy of the middle 80% of its filled states, over all its element's atoms, and its marks are the means around their 10% and 90% points. Its count includes its share of the bonds, so a formally empty shell has one too.", "Energies are from the Fermi level, and states are counted down to −12 eV, or −17 for Cs 5p, Np 6d and Br 4p. A shell may have gaps between its marks, so its centre is a mean and needn't be a level. Weight in a distant band can pull a mark far out, and the centre too.", "The U lowers the filled states of the shell that it acts on and raises the empty ones, so these figures depend on its size.", "In reality the 5f states of Np are much changed by spin–orbit coupling and by correlation, which are left out, so their figures are only a rough guide.", "Densities of states are of both spins, and are converged to about 5%, except beside narrow peaks and in dips. Those at the Fermi level are averaged over about 0.1 eV, so beside a steep edge they take in its tail.", "The empty d shell of Cs isn't projected on, though those of Ca, Sr and Ba are. So the other atoms' figures take in part of that weight, and can read up to about a fifth higher than they would beside one of those three.", "The rest of the states lies in shells that aren't named, such as most elements' outer s, or in no orbital, as between the atoms. Most metals' empty p shells aren't projected on, so their neighbours' counts and shares take in part of that weight.", "The d shell of Np is wide enough to take in part of the neighbours' states, so its weight in the filled states and at the Fermi level can be too high.", "These states are calculated without spin–orbit coupling, which would split Br 4p and Cs 5p.", "The remaining notes are on the crystal's structure and ground state.", "The ground state's moments on neptunium are the spins alone, without the orbital moments that spin–orbit coupling brings. The real moments on neptunium, and their order, may be quite different, or they may vanish.", "r²SCAN+U can choose the wrong magnetic order, or give one to a crystal that really has none."], "caution": "The crystal's structure or ground state is in some doubt; see the notes after the results.", "values": {"filled_shells": {"Cs 5p": {"electrons_per_atom": 6.0, "centre_eV": -7.71, "lower_mark_eV": -7.8, "upper_mark_eV": -7.6}, "Ag 4d": {"electrons_per_atom": 9.8, "centre_eV": -2.95, "lower_mark_eV": -4.0, "upper_mark_eV": -1.3}, "Np 6d": {"electrons_per_atom": 2.3, "centre_eV": null, "lower_mark_eV": null, "upper_mark_eV": -2.3}, "Np 5f": {"electrons_per_atom": 3.9, "centre_eV": -2.1, "lower_mark_eV": -3.1, "upper_mark_eV": -1.3}, "Br 4p": {"electrons_per_atom": 5.5, "centre_eV": -2.35, "lower_mark_eV": -4.0, "upper_mark_eV": -1.1}}, "states_at_the_fermi_level_per_eV_per_atom": 0.18, "mean_states_per_eV_per_atom_in_ranges_from_the_fermi_level": {"−1.5 to 0 eV": 0.77, "−0.3 to 0 eV": 0.18, "0 to 0.3 eV": 0.12, "0 to 1.5 eV": 0.17}, "shares_at_the_fermi_level_percent": {"Br 4p": 63, "Ag 4d": 31, "Np 5f": 1, "the rest": 5}, "states_at_the_fermi_level_per_eV_per_atom_of_its_element": {"Ag 4d": 0.38, "Np 6d": 0.016, "Np 5f": 0.029, "Br 4p": 0.19}}, "structure": {"cell": {"a": 11.169}, "sites": [["Cs", "8c", 0.25, 0.25, 0.25], ["Ag", "6b", 0, 0.5, 0.5], ["Np", "2a", 0, 0, 0], ["Br", "12d", 0.25, 0, 0.5], ["Br", "12e", 0.2454, 0, 0]], "relaxed_in": "r²SCAN+U (U = 1 eV on Np)", "starting_structure": "a calculated one from the Alexandria database"}, "ground_state": {"method": "r²SCAN+U", "program": "dft", "energy_above_hull_meV_per_atom": 19, "magnetic_order": "ferromagnetic", "kind_of_order_is_decided_in_this_method": false}, "notes_on_the_results": {"notes": ["Part of Np 6d lies far down, among the s bands, which pull its lower mark down to −15.2 eV, and can pull its centre too, which comes out at −5.31 eV, so neither is given as a value.", "Within 1.5 eV of the Fermi level the density of states, per eV and atom and averaged over about 0.1 eV, is highest (2.47) at the lower end of that range. Within 1.5 eV of the Fermi level it is lowest (0.014) at +0.65 eV.", "The remaining notes are on the crystal's structure and ground state.", "The magnetic order is undecided, since the lowest states are too close to rank with confidence.", "The electrons with a U may settle in several states, and this is the lowest that a search found in this cell.", "The crystal comes out as a metal with its U, which suits insulators: a U favours moments, and an order of charges or orbitals that would open a gap can be missed."]}, "run_times": {"this_property": ["r²SCAN+U single point with density of states (20 atoms, 5×5×5 k-mesh, 9×9×9 k-mesh for the density of states, spin-polarised): 1.7 min on 16 vCPUs (Intel Xeon)."]}}